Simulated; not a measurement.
{"step": "EtCpH* → (EtCp)* + H*", "covered_by": "(EtCp)*, 3 in the cell, or 1.9 a nm²", "abbreviations": {"EtCpH": "1-ethylcyclopentadiene, C7H10", "EtCp": "ethylcyclopentadienyl, C7H9"}, "face": "NiSi(111)", "about": "Part of a network of reactions for the thermal atomic layer deposition of NiSi on itself. The slab was cut from the crystal at rev-vdW-DF2's lattice (a = 5.156, b = 3.364, c = 5.600 Å), and is 8.2 Å thick, with its lowest 57% of atoms held and Ni and Si outermost. In rev-vdW-DF2 it had the lowest surface energy, by only 1 to 3%, of 39 endings of 9 low-index faces that aren't polar, each in its smallest cell, at chemical potentials midway between those of the film's equilibria with its two neighbouring solids. In rev-vdW-DF2's tests of this slab with Cl, CO and an adatom, a finer k-mesh than the energies' moved an energy of adsorption by up to 0.01 eV (0.8%), a wider cell (where the site was the same) by 0.009 eV (0.7%), and more held layers by 0.03 eV (2.3%), where the percentages are of those energies' mean size.", "method": "Plane-wave PAW DFT in our DFT code. rev-vdW-DF2 made the structures and vibrations, from starts that learned potentials proposed, and r²SCAN+rVV10, optB88-vdW and RPBE are single points on those structures. optB88-vdW is close kin to rev-vdW-DF2, so their agreement shows little. RPBE has no dispersion, so it binds large fragments too weakly, to the slab and to each other. A star marks what is adsorbed. Energies are electronic, with no zero-point energy unless they say so. PET-MAD ran with D3 dispersion. The slab is Ni56Si64, with its lowest 68 atoms held, in a cell of 1.54 nm² by 27.5 Å, with a dipole correction. Its k-mesh is 2×2 shifted for structures and 3×3 shifted for energies, which are extrapolated from a Gaussian smearing of 0.2 eV. Each energy had a search for lower electronic states. rev-vdW-DF2's also tested for a magnet, and the other methods have spin only where it found one. In a bond or a structure the slab's atoms are marked (s) and the layer's (l), and z is from the slab's highest atom under the layer alone. Atoms count as bonded within 1.22 times the sum of their covalent radii plus 0.1 Å, and hollows of different stacking aren't told apart. Wavenumbers are with the slab held still, so by the reduced mass the stretch of a bond to one of its atoms is too low, by up to about half where that atom is much the lighter. The layer is held still too, so the stretch of a heavy atom's bond to one of its light atoms can be several times too low. The layer's copies are spectators, and whatever the equation names is added to them. Every structure has that same count, which stay whole on the slab but are arranged anew, and its energy is taken against the layer alone, as its own search arranged it, which needn't be the lowest way. What is added can squeeze the spectators into the rest of a small cell, which can cost more than on a wide face at this coverage. Only a metal atom that is added, bare or in a complex, may bond to spectators, and not if one of its ligands is their like. Any other bond to one counts as another species, and so as another step. Whether such a layer would form, or last at a process's temperature, isn't tested here. Each reactant and product is at its lowest found, in a cell of its own with the whole layer.", "the_layer_alone_in_rev-vdW-DF2": {"copies_by_their_bonds": {"C to 1 Si (×3)": 3}}, "search": "The learned potential PET-MAD began 18 scans and 40 guesses with the bonds half made, tried tops in 64 further arrangements of the spectators, and refined the lowest. DFT tried 2 of its lowest paths, and a lower one may exist. Moves between sites, of the spectators too, are taken to be faster than the step.", "known_errors": ["Against 15 barriers of small molecules on Ru, Rh, Ir and NiAl, derived from measurements (three are those of functionals that match molecular beams, one of them RPBE), the mean absolute error was 0.41 eV (46% of the mean size) in rev-vdW-DF2, 0.50 (55%) in r²SCAN+rVV10, 0.35 (39%) in optB88-vdW and 0.16 (18%) in RPBE. On average rev-vdW-DF2 put the 7 from the gas 0.56 eV (77%) too low, the 5 splittings on the surface 0.29 eV (31%) too low and the 3 recombinations 0.28 eV (22%) too high. In rev-vdW-DF2, 29 differences between them of over 0.2 eV (0.87 on average) were 58% off, and 86% had the right sign. So rev-vdW-DF2 missed our pass mark (0.2 eV and 25%, with differences under 50% off and 85% right in sign). RPBE met it. Trends between faces are barely tested. No measured case had a halogen, a precursor or a large ligand, or was on Mo or a silicide.", "That check is of clean faces. Among spectators only two values were checked, water's binding among O on Ru and CO's barrier to burning among O on Rh (with 0.44 of a layer, against the measured 0.5), and the mean absolute error was 0.18 eV (20% of the mean size) in rev-vdW-DF2, 0.33 (37%) in r²SCAN+rVV10, 0.18 (21%) in optB88-vdW and 0.27 (30%) in RPBE. These are too few for a pass.", "A lower arrangement may exist. A fragment that is no step's reactant has seldom had such a start.", "Of 161 random states and tops on covered faces, a search twice as long from another seed found one lower by over 0.1 eV for 29 (18%), by 1.12 eV at most, and only a higher one for 25. It found one for 1 of the 2 that had none.", "In 14 random cases with no spin in the narrower cells, VASP's r²SCAN+rVV10 gave the saddles' heights over their two ends within 0.008 eV of this program's on average (1.0% of their mean size), and 0.04 eV at worst."], "outcome": "The top is a saddle that was converged on DFT's forces, with a negative curvature along its mode. DFT relaxations from its two sides gave the structures before and after it. Those could stop at 0.05 eV/Å, so either may be a shelf and no true minimum.", "top_above_the_reactants_eV": {"covered": {"rev-vdW-DF2": 0.56, "r²SCAN+rVV10": 0.67, "optB88-vdW": 0.57, "RPBE": 0.39, "range": "0.28 eV, 51% of their mean size (0.11 eV without RPBE)"}, "clean": {"rev-vdW-DF2": 0.67, "r²SCAN+rVV10": 0.68, "optB88-vdW": 0.69, "RPBE": 0.63}}, "top_above_the_free_molecule_eV": {"covered": {"rev-vdW-DF2": -1.21, "r²SCAN+rVV10": -1.42, "optB88-vdW": -1.26, "RPBE": 0.5, "range": "1.92 eV, 175% of their mean size (0.21 eV without RPBE)", "signs": "differ, but only by RPBE's"}, "clean": {"rev-vdW-DF2": -1.39, "r²SCAN+rVV10": -1.67, "optB88-vdW": -1.33, "RPBE": 0.05}}, "top_above_the_products_eV": {"covered": {"rev-vdW-DF2": 1.15, "r²SCAN+rVV10": 1.26, "optB88-vdW": 1.23, "RPBE": 1.35, "range": "0.20 eV, 16% of their mean size (0.11 eV without RPBE)"}, "clean": {"rev-vdW-DF2": 1.15, "r²SCAN+rVV10": 1.29, "optB88-vdW": 1.2, "RPBE": 1.1}}, "reaction_energy_eV": {"covered": {"rev-vdW-DF2": -0.58, "r²SCAN+rVV10": -0.59, "optB88-vdW": -0.66, "RPBE": -0.96, "range": "0.38 eV, 54% of their mean size (0.08 eV without RPBE)", "signs": "agree"}, "clean": {"rev-vdW-DF2": -0.48, "r²SCAN+rVV10": -0.61, "optB88-vdW": -0.51, "RPBE": -0.47}}, "rise_of_the_top_from_the_clean_face_eV": {"rev-vdW-DF2": 0.18, "r²SCAN+rVV10": 0.25, "optB88-vdW": 0.07, "RPBE": 0.45, "range": "0.38 eV, 160% of their mean size (0.18 eV without RPBE)", "signs": "agree"}, "rates": {"about": "By transition-state theory, at kT/h over the highest in free energy of the top and the two sides, with no tunnelling, diffusion or count of equivalent paths. Where two fragments meet, a constant is per site, and is to be multiplied by both coverages. The adsorbate's atoms vibrate harmonically on a rigid slab, with imaginary modes and those under 50 cm⁻¹ raised to that, which understates the entropy of what is loosely bound. They leave out the layer's own vibrations and the entropy of its arrangements.", "°C": [200, 300, 400], "forward": {"rev-vdW-DF2_zero_point_change_to_the_top_eV": -0.17, "rev-vdW-DF2_prefactor_over_the_top_at_300_°C_per_s": "3.1e+13", "log10_rate_constant_per_s": {"rev-vdW-DF2": [9.2, 10.0, 10.6], "r²SCAN+rVV10": [8.0, 9.1, 9.8], "optB88-vdW": [9.1, 9.9, 10.5], "RPBE": [11.0, 11.5, 11.9], "range": [3.0, 2.4, 2.1], "range_without_RPBE": [1.2, 0.9, 0.8]}}, "backward": {"rev-vdW-DF2_zero_point_change_to_the_top_eV": -0.06, "rev-vdW-DF2_prefactor_over_the_top_at_300_°C_per_s": "3.9e+12", "log10_rate_constant_per_s": {"rev-vdW-DF2": [1.0, 3.0, 4.5], "r²SCAN+rVV10": [-0.2, 2.0, 3.6], "optB88-vdW": [0.1, 2.3, 3.8], "RPBE": [-1.2, 1.3, 3.0], "range": [2.2, 1.7, 1.5], "range_without_RPBE": [1.2, 1.0, 0.9]}}, "from_the_gas": {"about": "Of an ideal gas that is trapped at every collision, and then either leaves or takes this step, on 15 sites a nm². It assumes a free way to where the path begins, which may be a ready hole in the layer, so the real chance may be orders of magnitude lower.", "collisions_per_site_and_s_at_10_Pa": [8300.0, 7600.0, 7000.0], "log10_chance_per_collision_if_the_way_in_is_free": {"rev-vdW-DF2": [0.0, 0.0, 0.0], "r²SCAN+rVV10": [0.0, 0.0, 0.0], "optB88-vdW": [0.0, 0.0, 0.0], "RPBE": [-10.7, -9.9, -9.3], "range": [10.7, 9.9, 9.3], "range_without_RPBE": [0.0, 0.0, 0.0]}}}, "in_rev-vdW-DF2": {"apart": {"EtCpH*": "C to 1 Si (×3); C to 1 Ni and 1 Si", "(EtCp)*": "C to 1 Si (×3)", "H*": "H to 1 Si"}, "along_the_path": {"before": {"eV_against_the_top_on_the_structures_mesh": -0.38, "parting_C15–H17_Å": 1.11, "bonded": "C to 1 Si (×2)"}, "top": {"eV_against_the_top_on_the_structures_mesh": 0.0, "parting_C15–H17_Å": 1.43, "bonded": "C to 1 Si (×3); H to 1 Ni"}, "after": {"eV_against_the_top_on_the_structures_mesh": -0.33, "parting_C15–H17_Å": 2.3, "bonded": "C to 1 Si (×3); H to 1 Ni"}}, "at_the_top": {"bonds_to_the_slab_Å": {"C9–Si(s)": [2.04], "C11–Si(s)": [1.94], "C13–Si(s)": [1.96], "H17–Ni(s)": [1.68]}, "own_bonds_Å": {"C1–C5": 1.52, "C5–C8": 1.49, "C8–C9": 1.47, "C9–C11": 1.55, "C11–C13": 1.56, "C8–C15": 1.4, "C13–C15": 1.52}, "bader_charge_e": -1.62, "bader_charges_e": {"C1": 0.02, "C5": 0.04, "C8": -0.02, "C9": -0.48, "C11": -0.58, "C13": -0.57, "C15": -0.07}, "work_function_eV": {"the_layer_alone": 3.83, "with_it": 3.65}, "wavenumbers_cm-1": "633i 67 84 126 151 194 239 272 344 407 448 469 579 593 641 720 752 822 860 885 920 944 970 977 996 1024 1046 1064 1070 1114 1155 1182 1206 1216 1243 1301 1316 1368 1395 1446 1448 1472 2773 2912 2931 2943 2973 2980 3002 3003 3046", "to_the_nearest_spectators_Å": ["H4–H(l) 1.93", "H12–H(l) 2.31", "H16–H(l) 2.34"], "structure_Å": "C1 0.00 0.00 3.62; H2 0.73 -0.66 4.11; H3 -0.17 0.87 4.27; H4 0.45 0.35 2.68; C5 -1.29 -0.74 3.32; H6 -1.06 -1.56 2.58; H7 -1.69 -1.26 4.21; C8 -2.37 0.07 2.69; C9 -2.17 1.24 1.84; H10 -1.46 2.00 2.20; C11 -3.59 1.77 1.53; H12 -3.88 2.50 2.30; C13 -4.49 0.49 1.62; H14 -5.46 0.69 2.09; C15 -3.61 -0.50 2.36; H16 -4.04 -1.34 2.92; H17 -3.13 -1.27 1.25; Si(s) -1.39 0.64 0.05; Si(s) -3.90 2.58 -0.21; Si(s) -4.66 -0.25 -0.18; Ni(s) -2.65 -1.30 -0.36; H(l) 1.89 1.62 2.82; H(l) -2.79 4.17 3.47; H(l) -6.00 -2.12 3.94"}}, "notes": ["Some of the clean face's values are from a cell of another width.", "In RPBE the reactant lies above the free molecule at this structure, so barriers and rates from that state mean little there."], "doubts": ["The barrier to getting through the layer from the gas has no estimate here, and may be what limits this step."], "run_times": ["a search for a fragment's layers with the learned potential PET-MAD (200 atoms): 2,948 s on 16 vCPUs (AMD EPYC).", "anneals by molecular dynamics, and relaxations with a learned potential, and not DFT (168 atoms): 89 s on one shared H100.", "relaxations with a learned potential, and not DFT (168 atoms): 2 s on one shared H100.", "rev-vdW-DF2 relaxation of a slab in our DFT code, 4 runs (168 atoms): 301 to 651 s each on 16 vCPUs (AMD EPYC).", "rev-vdW-DF2 single point on a slab in our DFT code, with a search for lower electronic states, 3 runs (168 to 185 atoms): 46 to 1,275 s each on 16 vCPUs (AMD EPYC, Intel Xeon).", "a search for a fragment's poses with the learned potential PET-MAD (137 atoms): 907 s on 16 vCPUs (AMD EPYC).", "a search for a step's saddles with the learned potential PET-MAD, 2 runs (137 to 185 atoms): 1,002 to 2,525 s each on 16 vCPUs (AMD EPYC, Intel Xeon).", "a search for a fragment's poses among spectators with the learned potential PET-MAD (185 atoms): 1,126 s on 16 vCPUs (AMD EPYC).", "rev-vdW-DF2 search for a saddle and its ends in our DFT code, with the learned potential PET-MAD choosing the steps (185 atoms): 1,992 s on 16 vCPUs (Intel Xeon).", "r²SCAN+rVV10 single point on a slab in our DFT code, with a search for lower electronic states, 2 runs (168 to 185 atoms): 475 to 591 s each on 16 vCPUs (AMD EPYC, Intel Xeon).", "optB88-vdW single point on a slab in our DFT code, with a search for lower electronic states, 2 runs (168 to 185 atoms): 95 to 131 s each on 16 vCPUs (AMD EPYC).", "RPBE single point on a slab in our DFT code, with a search for lower electronic states, 2 runs (168 to 185 atoms): 74 to 120 s each on 16 vCPUs (AMD EPYC).", "rev-vdW-DF2 force constants of an adsorbate by finite differences in our DFT code, 3 runs (185 atoms): 1,013 to 2,393 s each on 16 vCPUs (AMD EPYC, Intel Xeon)."]}